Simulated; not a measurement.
{"formula": "La4PSeS2", "space_group": "P2/m", "property": "orbital make-up of the electronic states", "method": {"name": "r²SCAN+rVV10, with Löwdin's projections of the states", "program": "our DFT code", "known_error": "In our tests on 61 crystals, our DFT code and VASP agreed within 0.05 eV on a centre and 1 point on a share nine times in ten, but another choice of orbitals often changes a share by 10 to 60% of itself, and typically moves a centre by 0.1 eV, or by 0.3 for an early metal's d and 0.7 for a metal's p."}, "notes": ["Our DFT code projects the states on free atoms' orbitals, made orthogonal by Löwdin's method, and our own script averages over energy, so counts and shares are approximate.", "A shell's centre is the mean energy of the middle 80% of its filled states, over all its element's atoms, and its marks are the means around their 10% and 90% points. Its count includes its share of the bonds, so a formally empty shell has one too.", "Energies are from the Fermi level, and states are counted down to −12 eV, or −17 for La 5d, P 3p, Se 4p and S 3p. A shell may have gaps between its marks, so its centre is a mean and needn't be a level. Weight in a distant band can pull a mark far out, and the centre too.", "Densities of states are of both spins, and are converged to about 5%, except beside narrow peaks and in dips. Those at the Fermi level are averaged over about 0.1 eV, so beside a steep edge they take in its tail.", "The rest of the states lies in shells that aren't named, such as most elements' outer s, or in no orbital, as between the atoms. Most metals' empty p shells aren't projected on, so their neighbours' counts and shares take in part of that weight.", "The d shell of La is wide enough to take in part of the neighbours' states, so its weight in the filled states and at the Fermi level can be too high.", "The f shell of La is empty in the free atom, so its count is mixed in from other states, and its weight in the filled states and at the Fermi level depends much on the projection.", "These states are calculated without spin–orbit coupling, which would split Se 4p."], "structure": {"cell": {"a": 7.286, "b": 4.211, "c": 7.334, "beta": 109.36}, "sites": [["La", "2m", 0.2573, 0, 0.7622], ["La", "2n", 0.2503, 0.5, 0.2413], ["P", "1a", 0, 0, 0], ["Se", "1f", 0, 0.5, 0.5], ["S", "1e", 0.5, 0.5, 0], ["S", "1g", 0.5, 0, 0.5]], "relaxed_in": "r²SCAN+rVV10", "starting_structure": "a calculated one from the Alexandria database"}, "values": {"filled_shells": {"La 5d": {"electrons_per_atom": 2.0, "centre_eV": null, "lower_mark_eV": null, "upper_mark_eV": -0.4}, "La 4f": {"electrons_per_atom": 0.2, "centre_eV": -2.47, "lower_mark_eV": -4.8, "upper_mark_eV": -0.2}, "P 3p": {"electrons_per_atom": 3.7, "centre_eV": -2.74, "lower_mark_eV": -3.4, "upper_mark_eV": -2.5}, "Se 4p": {"electrons_per_atom": 4.5, "centre_eV": -4.27, "lower_mark_eV": -5.3, "upper_mark_eV": -3.7}, "S 3p": {"electrons_per_atom": 4.5, "centre_eV": -4.59, "lower_mark_eV": -5.3, "upper_mark_eV": -3.7}}, "states_at_the_fermi_level_per_eV_per_atom": 0.45, "mean_states_per_eV_per_atom_in_ranges_from_the_fermi_level": {"−1.5 to 0 eV": 0.25, "−0.3 to 0 eV": 0.37, "0 to 0.3 eV": 0.53, "0 to 1.5 eV": 0.81}, "shares_at_the_fermi_level_percent": {"La 5d": 72, "La 4f": 16, "S 3p": 3, "P 3p": 2, "Se 4p": 2, "the rest": 5}, "states_at_the_fermi_level_per_eV_per_atom_of_its_element": {"La 5d": 0.65, "La 4f": 0.14, "P 3p": 0.074, "Se 4p": 0.063, "S 3p": 0.054}}, "ground_state": {"method": "r²SCAN+rVV10", "program": "our DFT code", "energy_above_hull_meV_per_atom": 8, "magnetic_order": "none"}, "notes_on_the_results": {"notes": ["Part of La 5d lies far down, among the s bands, which pull its lower mark down to −9.2 eV, and can pull its centre too, which comes out at −3.32 eV, so neither is given as a value.", "Within 1.5 eV of the Fermi level the density of states, per eV and atom and averaged over about 0.1 eV, is highest (2.11) at the upper end of that range. Within 1.5 eV of the Fermi level it is lowest (0.053) at the lower end of that range."]}, "run_times": {"this_property": ["Our DFT code, r²SCAN+rVV10 single point with density of states (8 atoms, 225 k-points, 1,600-point k-mesh for the density of states): 33 s on 16 vCPUs (AMD EPYC)."]}}